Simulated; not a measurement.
{"formula": "VMnRuGe", "space_group": "F-43m", "property": "Mössbauer parameters", "of": {"nucleus": "99Ru"}, "method": {"name": "r²SCAN", "program": "dft", "known_error": "In our tests its isomer shifts missed 11 measured ones by 0.06 mm/s on average, of a range of 1.9."}, "notes": ["The parameters are for atoms at rest. Velocities are for the γ ray of 89.4 keV.", "The isomer shift is against Ru metal, from the density at the nucleus by a straight line that is fitted to the measured shifts of 11 sites. Four of those are complex ions, which we calculated in salts of our own choice."], "values": {"sites": {"Ru": {"isomer_shift_mm_per_s": -0.28, "quadrupole_coupling_mm_per_s": 0}}}, "structure": {"cell": {"a": 5.85}, "sites": [["V", "4a", 0, 0, 0], ["Mn", "4c", 0.25, 0.25, 0.25], ["Ru", "4d", 0.75, 0.75, 0.75], ["Ge", "4b", 0.5, 0.5, 0.5]], "relaxed_in": "r²SCAN", "starting_structure": "a calculated one from the Open Quantum Materials Database"}, "ground_state": {"method": "r²SCAN", "program": "dft", "energy_above_hull_meV_per_atom": 76, "magnetic_order": "none"}, "notes_on_the_results": {"notes": ["By Löwdin's projections, Ru's d orbitals hold 7.50 electrons. These counts move charge from anions to cations, so they compare only between sites with like neighbours, and to about 0.03 electron."]}, "run_times": {"this_property": ["r²SCAN single point with electric field gradients, 2 runs (4 atoms): 16 s (20×20×20 k-mesh) and 40 s (27×27×27 k-mesh) on 4 vCPUs (AMD EPYC).", "r²SCAN single point (4 atoms, 16×16×16 k-mesh): 13 s on 4 vCPUs (AMD EPYC).", "Together these used 4.6 vCPU-minutes."]}}